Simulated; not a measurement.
{"formula": "Y4SiSe3", "space_group": "I4/mmm", "property": "vacancy", "of": {"defect": "Se vacancy", "site": ["Se", "2b", 0, 0, 0.5], "charge": 0}, "method": {"name": "r²SCAN supercell, relaxed in a fixed cell", "program": "dft", "known_error": "In 25 pure metals the vacancy's energy was 0.3 eV from the measured one on average and up to 1.1 eV off; no alloy or metallic compound was checked, and of magnetic compounds only two oxides, whose O vacancies were 0.3 and 0.9 eV too high."}, "notes": ["It is in a supercell of 48 atoms that repeats every 10.8 Å.", "Its cell was run without spin, so no moment was looked for.", "In the compound the chemical potential of Se is at most its element's, and wherever it is lower, the vacancy costs less by as much.", "An element's sites are numbered in the order in which the structure lists them."], "values": {"formation_energy_with_its_atom_put_in_its_element_eV": 4.52, "the_same_with_no_atom_moved_eV": 4.55, "element_as": "trigonal Se (space group P3_121)", "change_of_net_moment_muB": null}, "structure": {"cell": {"a": 5.776, "c": 11.647}, "sites": [["Y", "4c", 0, 0.5, 0], ["Y", "4e", 0, 0, 0.24], ["Si", "2a", 0, 0, 0], ["Se", "2b", 0, 0, 0.5], ["Se", "4d", 0, 0.5, 0.25]], "relaxed_in": "r²SCAN", "starting_structure": "a calculated one, made by putting other elements into a structure from the Materials Project or the Crystallography Open Database and relaxing it with the learned potential PET-OMat"}, "ground_state": {"method": "r²SCAN", "program": "dft", "energy_above_hull_meV_per_atom": 0, "magnetic_order": "none"}, "notes_on_the_results": {"notes": ["Of the sites that DFT relaxed, the cheapest is Se1.", "Relaxing moves the nearest atoms: 6 Y by 0.03 Å inwards.", "A learned potential (PET-OMat) gave DFT its first guesses, and found no other low minimum by pushing the atoms around this vacancy. Also relaxed: Se2, 0.17 eV higher (its largest move is Y's 0.05 Å). That comparison is only on the relaxation's coarser k-points."]}, "run_times": {"this_property": ["The learned potential PET-OMat, relaxations of a supercell with a vacancy (47 atoms, 2 defect positions): 20 s on 16 vCPUs (Intel Xeon).", "r²SCAN relaxation in a fixed cell, 3 runs (18 k-points): from 30 s (48 atoms, 4 steps) to 53 s (47 atoms, 4 steps) on 16 vCPUs (AMD EPYC), summing to 2.2 min.", "r²SCAN single point, 4 runs: from 20 s (47 atoms, 18 k-points) to 1.9 min (47 atoms, 140 k-points) on 16 vCPUs (AMD EPYC), summing to 3.2 min.", "r²SCAN single point (8 atoms, 108 k-points): 13 s on 4 vCPUs (AMD EPYC).", "Together these used 94 vCPU-minutes.", "Its runs, timed or not, include those on the perfect crystal, but not any shared ones behind its element's energy."]}}